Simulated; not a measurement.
{"formula": "Ca3CoN3", "space_group": "P6_3/m", "property": "orbital make-up of the electronic states", "method": {"name": "r²SCAN, with Löwdin's projections of the states", "program": "our DFT code", "known_error": "In our tests on 61 crystals, our DFT code and VASP agreed within 0.05 eV on a centre and 1 point on a share nine times in ten, but another choice of orbitals often changes a share by 10 to 60% of itself, and typically moves a centre by 0.1 eV, or by 0.3 for an early metal's d and 0.7 for a metal's p."}, "notes": ["Our DFT code projects the states on free atoms' orbitals, made orthogonal by Löwdin's method, and our own script averages over energy, so counts and shares are approximate.", "A shell's centre is the mean energy of the middle 80% of its filled states, over all its element's atoms, and its marks are the means around their 10% and 90% points. Its count includes its share of the bonds, so a formally empty shell has one too.", "What a shell has below the lowest energy that is counted, as in the 2s bands of N, O and F, is left out, so its count can be short.", "Energies are from the valence-band top, and states are counted down to −12 eV. A shell may have gaps between its marks, so its centre is a mean and needn't be a level. Weight in a distant band can pull a mark far out, and the centre too.", "The shares of the highest filled and the lowest empty state are means over any states that are degenerate with them. Those within 0.3 eV can differ, since a flatter band nearby can outweigh that state.", "The rest of the states lies in shells that aren't named, such as most elements' outer s, or in no orbital, as between the atoms. Most metals' empty p shells aren't projected on, so their neighbours' counts and shares take in part of that weight.", "The empty d shell of Ca is projected on for the shares, and not for the counts.", "The d shell of Ca is wide enough to take in part of the neighbours' states, so its weight in the filled states can be too high.", "The remaining notes are on the crystal's structure and ground state.", "r²SCAN can choose the wrong magnetic order, or give one to a crystal that really has none."], "caution": "The crystal's structure or ground state is in some doubt; see the notes after the results.", "structure": {"cell": {"a": 7.178, "c": 4.942}, "sites": [["Ca", "6h", 0.3609, 0.0762, 0.25], ["Co", "2c", "1/3", "2/3", 0.25], ["N", "6h", 0.097, 0.6971, 0.25]], "relaxed_in": "r²SCAN", "starting_structure": "a calculated one from the Materials Project"}, "values": {"filled_shells": {"Co 3d": {"electrons_per_atom": 7.2, "centre_eV": -3.54, "lower_mark_eV": -5.2, "upper_mark_eV": -1.1}, "N 2p": {"electrons_per_atom": 4.6, "centre_eV": -2.42, "lower_mark_eV": -4.3, "upper_mark_eV": -0.8}}, "shares_within_0.3_eV_of_the_valence_band_top_percent": {"N 2p": 54, "Co 3d": 25, "Ca 3d": 16, "the rest": 5}, "shares_within_0.3_eV_of_the_conduction_band_bottom_percent": {"Co 3d": 51, "N 2p": 27, "Ca 3d": 17, "the rest": 5}, "shares_of_the_highest_filled_state_percent": {"N 2p": 57, "Co 3d": 26, "Ca 3d": 12, "the rest": 5}, "shares_of_the_lowest_empty_state_percent": {"Co 3d": 50, "N 2p": 25, "Ca 3d": 19, "the rest": 5}}, "ground_state": {"method": "r²SCAN", "program": "our DFT code", "energy_above_hull_meV_per_atom": 0, "magnetic_order": "antiferromagnetic", "kind_of_order_is_decided_in_this_method": false}, "notes_on_the_results": {"notes": ["The remaining notes are on the crystal's structure and ground state.", "Learned potentials relaxed some other structures of this formula and put them higher, and DFT didn't calculate them, so one may still be lower.", "The magnetic order is undecided, since the states that were compared may fill their orbitals differently.", "Without a U, the gap in r²SCAN of a compound with moments on an open d shell can be several times too narrow."]}, "run_times": {"this_property": ["Our DFT code, r²SCAN single point with density of states, 2 runs (28 atoms, 80 k-points, 490-point k-mesh for the density of states, spin-polarised): 3.7 to 4.2 min each on 16 vCPUs (AMD EPYC).", "Of these, the runs added for the analysis of the shells (methods run: r²SCAN) used 67 vCPU-minutes.", "Of these, the runs added for the analysis of the band edges (methods run: r²SCAN) used 60 vCPU-minutes.", "A calculation may also rest on runs that weren't added for it."]}}